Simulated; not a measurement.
{"formula": "CdGa2S4", "space_group": "I-4", "property": "an insulator's gap by self-consistent GW, with excitons in the screening", "method": {"name": "QSGW with the vertex, starting from the crystal as relaxed in r²SCAN", "program": "VASP 6.6.1; our DFT code", "as_run": ["QSGW with the vertex, by VASP on top of our DFT code's G₀W₀, on the structure that r²SCAN relaxed in our DFT code, without spin–orbit coupling or phonons. Starting from HSE06, the levels and orbitals are iterated in both G and the screening, first plainly and then with the attraction between electrons and holes in the screening."], "by_quantity": ["band gap, least direct gap: QSGW with the vertex"], "in_general": "Quasiparticle self-consistent GW, with a vertex that adds the attraction between electrons and holes to its screening, and so removes most of plain QSGW's excess. A like method missed measured gaps by 0.3 eV on average over 101 crystals (Großmann and colleagues, 2025). Spin–orbit coupling and phonons, which both narrow gaps, are left out. Our DFT code calculates the first step and VASP the further cycles. Our own scripts extrapolate the first step in plane waves and k-points, add the cycles' change, corrected for their coarse mesh, and interpolate onto denser bands.", "caveats": ["The vertex's step is from 8 k-points, with 31 filled bands and 40 empty ones. The numerical error is about ±0.19 eV, its largest part from the vertex's bands and cycles."]}, "notes": ["QSGW with the vertex, by VASP on top of our DFT code's G₀W₀, on the structure that r²SCAN relaxed in our DFT code, without spin–orbit coupling or phonons. Starting from HSE06, the levels and orbitals are iterated in both G and the screening, first plainly and then with the attraction between electrons and holes in the screening.", "The attraction between electrons and holes makes the electrons screen more strongly, and that is what narrows the gap."], "structure": {"cell": {"a": 5.6, "c": 10.198}, "sites": [["Cd", "2a", 0, 0, 0], ["Ga", "2b", 0, 0, 0.5], ["Ga", "2c", 0, 0.5, 0.25], ["S", "8g", 0.2332, 0.2271, 0.6354]], "relaxed_in": "r²SCAN", "starting_structure": "a measured one from the Crystallography Open Database"}, "values": {"band_gap_by_QSGW_with_the_vertex_in_eV": 3.84, "least_direct_gap_by_QSGW_with_the_vertex_in_eV": 3.84}, "notes_on_the_results": {"notes": ["Band gap by QSGW with the vertex: 3.84 eV, direct, at Γ. Other k-points, in another valley or along a flat band, lie so near an edge in energy that whether the gap is direct is too close to tell. Taken at face value, the valence band is 0.03 eV lower at a point near k = (0.17, 0, 0.33) than at Γ. Here k is in the reciprocal axes of the conventional cell.", "Between the two edge states HSE06 gives a gap of 3.31 eV, one step of GW from it gives 3.93, QSGW gives 4.23 and QSGW with the vertex gives 3.84."], "on_the_method": {"uncertainty_of_the_calculation": {"band gap": "0.19 eV"}}}, "run_times": {"this_calculation": ["Our DFT code, G₀W₀@HSE06 quasiparticle energies with their ground state, 2 runs (7 atoms, 398 bands, 100 eV screening cutoff): 38 s (16 k-points) and 74 s (32 k-points) on 4 vCPUs (AMD EPYC).", "Our DFT code, G₀W₀@r²SCAN quasiparticle energies with their ground state, 4 runs (7 atoms, 4 k-points): from 9 s (398 bands, 100 eV screening cutoff) to 49 s (1,565 bands, 260 eV screening cutoff) on 4 vCPUs (AMD EPYC), summing to 96 s.", "Our DFT code, r²SCAN single point with band energies (7 atoms, 4×4×4 k-mesh, bands at 4 k-points): 10 s on 4 vCPUs (AMD EPYC)."]}}